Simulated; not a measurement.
{"material": "Fdd2 Y₃Ge₅(011) on Fd-3m NdPt₂(100)", "family": "joints between two conductors", "design": {"substrate": "NdPt2", "film": "Y3Ge5", "fit": 1}, "method": "One abrupt interface between two stoichiometric slabs in vacuum, at 0 K, with the film strained to the substrate. Indices are on the axes of each space group's standard setting. Each crystal was relaxed beforehand in r²SCAN+rVV10 in VASP. The learned potential PET-MAD ranked its faces and endings, and with D3 chose the arrangement, and but for magnetic metals and some other magnets set the film's thinning and inner displacements and each slab's far face, which DFT holds as they are. r²SCAN+rVV10 in our DFT code (PAW, 480 eV, dipole correction) relaxed up to 6 Å on each side of the interface, and the same atoms of each slab alone, for up to three pairs of endings. The values are those of the pair with the highest work of separation less the cost of its two cuts, which is the potential's less what the bare slabs gain in DFT.", "check_against_measurements": {"summary": "The works were compared with published values for 30 pairs. The 6 pairs of solid elements, whose values rest on estimated surface energies, were 0.27 J/m² off (root mean square), but the 24 of a metal on a carbide, nitride or boride, mostly measured as liquid drops and then raised by 28% (the median by which the solid metals' calculated surface energies exceed their liquids' measured surface tensions), were 1.3 J/m² too high on average, and their differences hardly beat predicting none (1.15 against 1.26 J/m²). The work functions of 41 faces, nearly all of elements, were 0.31 eV off, and 0.11 eV too low on average. Works between other compounds, and the distance, are unchecked. About a fifth of the library was added after this comparison: most of its magnets, ordered alloys and semimetals, every crystal of over 24 atoms, and those with Pr, Nd or a noble gas.", "properties": {"work of separation": {"bar": "missed, with an error in a change of 1.18 J/m², against a bar of 0.45 and 1.44 for predicting no change", "least_change_taken_as_resolved": "1.45 J/m²"}, "contact potential": {"bar": "missed, with an error in a change of 0.41 eV, against a bar of 0.30 and 0.82 for predicting no change", "least_change_taken_as_resolved": "0.45 eV"}}}, "warnings": ["The 4f electrons of Nd are held in the core, as for a trivalent atom, by pslibrary's PAW files with an added f projector that was set by agreement with VASP.", "Nothing tests how far the two crystals would react in time, or whether this interface could be grown. Other faces, endings or oxygen contents can give very different values."], "substrate": {"formula": "NdPt2", "space_group": "Fd-3m", "lattice_lengths_A": [7.74, 7.74, 7.74], "face": "(100)", "cells_in_the_ending": 1, "outer_planes_before_relaxing": "Nd, Pt₂ at 1.0 Å, Nd at 1.9 Å, Pt₂ at 2.9 Å", "on_the_relaxed_bare_face": "each element's outermost atom lies at a depth of 0.0 Å for Nd and 0.9 Å for Pt", "bare_work_function_eV": 2.94}, "film": {"formula": "Y3Ge5", "space_group": "Fdd2", "lattice_lengths_A": [5.744, 17.311, 13.691], "face": "(011)", "cells_in_the_ending": 1, "outer_planes_before_relaxing": "Ge₂, Y₂ at 0.9 Å, Ge₂ at 1.4 Å, Ge₂ at 1.7 Å", "on_the_relaxed_bare_face": "each element's outermost atom lies at a depth of 0.0 Å for Ge and 1.1 Å for Y", "note": "The lattice lengths are the unstrained crystal's, and the bare levels the strained film's.", "bare_work_function_eV": 4.47}, "fit": "1 cell of Y₃Ge₅(011) on 2 of NdPt₂(100), with [100] along [011], in 59.9 Å² and 84 atoms; the film is strained by −0.8% and −4.7% in the plane and +1.8% along its normal", "values": {"work_of_separation_J_per_m2": 3.03, "shortest_distance_across_A": 2.58, "contact_potential_eV": 1.53}, "standard_errors": {}, "definitions": {"work_of_separation_J_per_m2": "The energy to part the interface into two relaxed slabs, with the film still strained.", "shortest_distance_across_A": "The shortest distance between an atom of the substrate and one of the film.", "contact_potential_eV": "The film's work function less the substrate's, on the bare faces that join."}, "search": ["the learned potential PET-MAD, with D3's dispersion, relaxed 48 placings of 6 pairs of endings, and has a work of separation of 3.02 J/m² for this one", "NdPt₂ ends, before relaxing and in one cell of its face, in Nd, Pt₂ at 1.0 Å, Nd at 1.9 Å, Pt₂ at 2.9 Å", "Y₃Ge₅ ends, before relaxing and in one cell of its face, in Ge₂, Y₂ at 0.9 Å, Ge₂ at 1.4 Å, Ge₂ at 1.7 Å", "the potential has no spin, and was given La in place of Nd"], "other_endings": ["in the same DFT with NdPt₂ ending in Pt, Nd at 1.0 Å, Pt₂ at 1.9 Å, Nd at 2.9 Å (the cut goes through a plane of Pt₂, and leaves it partly filled, with Pt), which ranks 0.21 J/m² behind: contact potential +0.75 eV and work of separation 2.94 J/m², with a bare work function of 3.72 eV for NdPt₂ and Ge–Pt nearest across (its joined cell's furthest atom, of Ge, moved 2.39 Å; less sure, for a rearranged joined cell)", "in the same DFT with NdPt₂ ending in Pt₂, Nd at 1.0 Å, Pt₂ at 1.9 Å, Nd at 2.9 Å, which ranks 0.39 J/m² behind: contact potential +0.19 eV and work of separation 2.71 J/m², with a bare work function of 4.28 eV for NdPt₂ and Ge–Pt nearest across (its joined cell's furthest atom, of Ge, moved 1.02 Å)"], "bonding": "shortest distance across 2.58 Å (Ge–Pt, the film's atom first); contacts within 1.17 times their covalent radii and 0.7 Å of both atoms' shortest: Ge–Pt 10.0 per nm² at 2.58–2.76 Å, Ge–Nd 20.0 per nm² at 2.90–3.18 Å, Y–Pt 5.0 per nm² at 3.07–3.28 Å", "structure": {"cell_A": [[5.473, 0.0, 0.0], [0.0, 10.946, 0.0], [0.0, 0.0, 40.32]], "symbols": "Pt Pt Nd Pt Pt Nd Pt Pt Nd Pt Pt Nd Pt Pt Nd Pt Pt Nd Pt Pt Nd Pt Pt Nd Pt Pt Nd Pt Pt Nd Pt Pt Nd Pt Pt Nd Y Y Ge Ge Ge Ge Y Y Ge Ge Ge Ge Y Y Ge Ge Y Y Ge Ge Ge Ge Y Y Ge Ge Ge Ge Y Y Ge Ge Y Y Ge Ge Ge Ge Y Y Ge Ge Ge Ge Y Y Ge Ge", "substrate_atoms": 36, "positions_from_the_learned_potential_A": [[4.17, 0.0, 6.82], [1.31, 10.94, 6.82], [0.01, 2.74, 7.09], [2.74, 1.38, 8.67], [2.74, 4.09, 8.66], [5.47, 0.0, 9.48], [1.36, 2.73, 10.58], [4.12, 2.74, 10.57], [2.74, 10.94, 11.52], [0.05, 4.13, 12.51], [5.44, 1.39, 12.54], [2.8, 2.73, 13.52], [4.02, 0.02, 14.52], [1.3, 0.01, 14.46], [0.11, 2.91, 15.43], [2.47, 1.38, 16.53], [2.94, 4.08, 16.55], [5.12, 0.38, 17.42], [4.17, 5.47, 6.82], [1.31, 5.47, 6.82], [0.01, 8.21, 7.09], [2.74, 6.85, 8.67], [2.74, 9.56, 8.66], [5.47, 5.47, 9.48], [1.36, 8.21, 10.58], [4.12, 8.21, 10.57], [2.74, 5.47, 11.52], [5.43, 9.6, 12.51], [0.03, 6.86, 12.54], [2.68, 8.2, 13.52], [4.18, 5.48, 14.47], [1.46, 5.49, 14.51], [5.36, 8.39, 15.43], [2.99, 6.86, 16.52], [2.53, 9.55, 16.56], [0.34, 5.85, 17.42], [3.34, 4.03, 33.5], [2.13, 9.51, 33.5], [0.58, 4.72, 33.22], [4.89, 10.19, 33.22], [3.33, 1.2, 33.16], [2.13, 6.68, 33.16], [0.6, 1.81, 32.08], [4.87, 7.28, 32.07], [0.68, 9.81, 30.99], [4.79, 4.34, 30.99], [3.16, 2.39, 30.84], [2.3, 7.86, 30.85], [3.51, 10.51, 30.19], [1.96, 5.04, 30.19], [1.09, 0.81, 29.34], [4.37, 6.28, 29.33], [0.7, 8.34, 28.36], [4.77, 2.86, 28.36], [3.42, 8.85, 27.68], [2.05, 3.37, 27.68], [0.64, 5.43, 27.51], [4.83, 10.91, 27.5], [3.32, 6.04, 26.59], [2.14, 0.57, 26.59], [3.47, 3.08, 25.59], [2.01, 8.55, 25.58], [0.34, 6.62, 25.27], [5.13, 1.14, 25.26], [0.79, 3.79, 24.76], [4.68, 9.26, 24.76], [3.77, 4.93, 23.86], [1.69, 10.42, 23.86], [3.41, 1.68, 22.95], [2.06, 7.15, 22.95], [0.68, 2.22, 22.12], [4.78, 7.69, 22.12], [3.43, 9.77, 21.97], [2.03, 4.3, 21.97], [0.7, 10.3, 21.1], [4.77, 4.83, 21.1], [1.0, 7.08, 20.22], [4.47, 1.61, 20.22], [2.53, 10.87, 18.83], [2.95, 5.4, 18.82], [3.59, 8.17, 19.29], [1.88, 2.7, 19.29], [0.81, 8.84, 18.42], [4.66, 3.37, 18.43]], "relaxed_positions_A": [[4.17, 0.0, 6.82], [1.31, 10.94, 6.82], [0.01, 2.74, 7.09], [2.74, 1.38, 8.67], [2.74, 4.09, 8.66], [5.47, 0.0, 9.48], [1.36, 2.73, 10.58], [4.12, 2.74, 10.57], [2.74, 10.94, 11.52], [0.01, 4.13, 12.47], [5.45, 1.39, 12.5], [2.78, 2.74, 13.46], [4.06, 0.02, 14.42], [1.34, 0.05, 14.41], [0.07, 2.85, 15.28], [2.61, 1.44, 16.41], [2.82, 4.12, 16.4], [5.29, 0.22, 17.27], [4.17, 5.47, 6.82], [1.31, 5.47, 6.82], [0.01, 8.21, 7.09], [2.74, 6.85, 8.67], [2.74, 9.56, 8.66], [5.47, 5.47, 9.48], [1.36, 8.21, 10.58], [4.12, 8.21, 10.57], [2.74, 5.47, 11.52], [5.47, 9.61, 12.47], [0.02, 6.87, 12.5], [2.69, 8.22, 13.47], [4.13, 5.52, 14.4], [1.42, 5.49, 14.42], [5.4, 8.33, 15.28], [2.87, 6.91, 16.41], [2.65, 9.6, 16.4], [0.19, 5.69, 17.27], [3.34, 3.91, 33.33], [2.13, 9.39, 33.34], [0.58, 4.6, 33.05], [4.89, 10.07, 33.05], [3.33, 1.08, 32.99], [2.13, 6.55, 32.99], [0.6, 1.69, 31.91], [4.87, 7.16, 31.9], [0.68, 9.69, 30.82], [4.79, 4.22, 30.82], [3.16, 2.26, 30.67], [2.3, 7.74, 30.68], [3.51, 10.39, 30.02], [1.96, 4.91, 30.03], [1.09, 0.69, 29.17], [4.37, 6.16, 29.16], [0.7, 8.22, 28.19], [4.78, 2.74, 28.19], [3.42, 8.72, 27.51], [2.05, 3.25, 27.51], [0.64, 5.31, 27.34], [4.83, 10.78, 27.33], [3.32, 5.92, 26.42], [2.15, 0.45, 26.42], [3.47, 2.96, 25.42], [2.01, 8.43, 25.41], [0.34, 6.49, 25.1], [5.13, 1.02, 25.1], [0.79, 3.67, 24.59], [4.68, 9.14, 24.59], [3.77, 4.81, 23.7], [1.69, 10.29, 23.7], [3.4, 1.57, 22.77], [2.07, 7.04, 22.77], [0.68, 2.11, 21.95], [4.79, 7.58, 21.95], [3.47, 9.66, 21.78], [2.0, 4.19, 21.78], [0.74, 10.18, 20.88], [4.73, 4.71, 20.88], [1.02, 6.97, 20.02], [4.45, 1.5, 20.02], [2.64, 10.81, 18.68], [2.83, 5.34, 18.68], [3.67, 8.08, 19.13], [1.81, 2.61, 19.13], [0.92, 8.62, 18.13], [4.55, 3.14, 18.13]], "largest_force_eV_per_A": 0.034}, "run_times": ["structure search with the learned potential PET-MAD and D3 (84 atoms): 214 s on 16 vCPUs (AMD EPYC).", "r²SCAN+rVV10 relaxation of a slab in our DFT code, 7 runs (36 to 84 atoms): 71 to 326 s each on 16 vCPUs (AMD EPYC).", "r²SCAN+rVV10 single point of a slab in our DFT code, 7 runs (36 to 84 atoms): 58 to 295 s each on 16 vCPUs (AMD EPYC)."]}